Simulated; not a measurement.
{"material": "amorphous SiO₂/largely crystalline HfO₂ with an oxide layer of 50% B and 50% Mg", "family": "dipole layers between amorphous silica and largely crystalline hafnia", "design": {"dopant": "Mg", "codopant": "B", "share": 50}, "added_cations_1e14_per_cm2": {"B": 3.63, "Mg": 3.63}, "method": "Learned potentials made this structure. NEP89 quenched the two films, and PET-MAD relaxed them, and then, with every mass set to 25 u, melted the middle of the stack at 5000 K, held it at 3200 K for 4.5 ps, cooled it to 1400 K in 9 ps and then to 100 K, and relaxed it. r²SCAN at 500 eV (PAW, Γ point, dipole correction) then relaxed it for up to 12 steps, towards 0.12 eV/Å. Atoms tagged 0 stayed where the potentials put them, and those tagged 2 moved as one body. The undoped stacks' and crystalline oxides' values were calculated beforehand in the DFT code, with the same PAW files. A threshold shift is the vacuum step of a blank, which is the same stack with a layer of HfO₂, less this stack's.", "check_against_measurements": "This method missed its check: for six elements, differences between mean shifts were 0.32 V off, where 0.25 was allowed and predicting no change gives 0.44. That supports a large change's direction, and not its size. The other quantities are unchecked.", "limits": "There is no silicon channel, gate metal or fixed charge, and the layer was put at the interface by hand. The potentials have no explicit long-range electrostatics. PET-MAD's energies favour large dipoles more than r²SCAN's do, so it probably exaggerates differences between layers. The slab's free faces can set its gap. The melt's height is fixed by an assumed volume for each oxide, which the added thickness mostly repeats.", "note": "This is one small glass. Its step scatters from glass to glass by 0.6 to 1.2 V, depending on the layer, so only the mean of many is a prediction. A state's shares are as the DFT code divides it among the atoms, and another division would give other shares.", "zero_of_the_shifts": "The blank only adds HfO₂ to HfO₂, which should shift nothing, yet its vacuum step lies 0.26 ± 0.05 V from that of the stack with no layer, for an unknown cause. So the zero of these shifts is unsure by about that much, and those from the blank were mostly more negative than the measured ones. This layer's mean shift is negative from the blank and positive from the stack with no layer, so the calculation doesn't show which way it moves a threshold.", "threshold_shift_of_all_cells_V": {"mean": -0.23, "standard_error": 0.079, "cells": 127, "mean_from_the_stack_with_no_layer": 0.039}, "r2SCAN": {"vacuum_step_hafnia_less_silica_eV": -1.232, "slab_gap_eV": 4.279, "highest_filled_state_shares": {"O": 0.95, "Si": 0.0, "Hf": 0.05, "Mg": 0.0, "B": 0.0}, "lowest_empty_state_shares": {"O": 0.41, "Si": 0.0, "Hf": 0.59, "Mg": 0.0, "B": 0.0}, "threshold_shift_V": -0.268, "largest_force_left_eV_per_angstrom": 0.977, "dopants": {"B": {"effective_coordination_number": 3.2, "oxygen_bond_angstrom": 1.395, "share_of_its_oxygens_on_Si": 0.5, "share_of_its_oxygens_on_Hf": 0.5}, "Mg": {"effective_coordination_number": 4.32, "oxygen_bond_angstrom": 2.017, "share_of_its_oxygens_on_Si": 0.44, "share_of_its_oxygens_on_Hf": 0.78}}, "Si_O_Si_bridges": 41, "oxygens_on_one_Si": 14, "O_O_bonds": 0}, "structure_from_the_learned_potentials": {"cell_angstrom": [10.5, 10.5, 28.0], "elements": "O Si O O O O Si O O O Si O O O Si O O Si O Si O Si O O O Si O Si Si O Si Si O O O O Si O O O O O Si O O O O O Si Si Si Si O O O O O O O O Si O O Si Si Si O O Si O Si O O Hf O Hf Hf Hf Hf O Hf O Hf Hf O O Hf O Hf O Hf O Hf O O Hf O O O Hf O Hf O O O O O O O O O O Hf O O O O O O O O O O O Hf Hf Hf O Hf O O Hf O O O O Hf O Hf O Hf O O O Mg O O B O O B O Mg O Mg O B O Mg O O B", "tags": "010100001001101001000101011101000010001111011110110101011011111010010011112211221221121212112222111112212221122121222111122212211112121112222121111111111111111111", "positions_angstrom": [[2.121, 7.28, 5.079], [7.072, 7.704, 9.504], [10.264, 1.556, 7.814], [1.883, 3.471, 15.004], [2.691, 8.242, 7.568], [8.355, 8.876, 6.633], [4.831, 10.38, 5.963], [0.05, 10.174, 5.853], [7.332, 9.795, 12.923], [6.27, 8.581, 8.201], [0.687, 0.964, 6.59], [3.108, 8.863, 11.231], [1.261, 2.616, 9.836], [10.127, 7.461, 5.45], [0.356, 6.677, 11.078], [0.096, 8.623, 7.866], [5.405, 4.219, 6.229], [4.962, 5.846, 9.977], [1.073, 3.748, 7.419], [0.381, 2.865, 8.573], [3.674, 9.359, 5.384], [7.605, 2.49, 11.487], [3.021, 3.514, 5.556], [8.115, 6.351, 9.296], [0.8, 4.905, 5.095], [3.637, 7.602, 14.303], [3.709, 3.321, 12.753], [0.605, 3.677, 14.054], [0.868, 6.426, 5.663], [1.047, 2.688, 12.79], [1.425, 3.586, 5.843], [3.498, 0.993, 8.185], [4.831, 1.484, 5.488], [4.603, 10.494, 7.555], [7.676, 8.918, 10.402], [6.742, 6.724, 6.472], [9.913, 8.779, 6.404], [4.023, 2.496, 7.787], [3.424, 0.7, 9.785], [10.109, 5.313, 10.692], [9.491, 3.833, 8.746], [6.139, 2.573, 12.159], [6.857, 8.356, 6.715], [3.509, 6.496, 10.179], [1.694, 6.553, 11.954], [7.844, 3.883, 10.666], [5.023, 4.513, 10.862], [1.055, 6.288, 7.281], [3.092, 7.259, 11.554], [5.164, 3.861, 12.341], [1.317, 7.613, 8.171], [9.578, 6.465, 13.618], [0.813, 2.128, 5.44], [9.825, 7.296, 12.213], [2.126, 0.716, 7.333], [5.404, 10.161, 11.21], [8.7, 2.401, 12.703], [6.137, 9.443, 5.719], [7.674, 1.009, 10.813], [0.969, 7.395, 9.75], [3.794, 10.338, 11.165], [2.011, 7.352, 17.325], [3.972, 6.875, 12.86], [5.452, 5.758, 6.842], [7.02, 10.09, 11.338], [3.242, 7.932, 6.051], [4.287, 6.706, 6.235], [5.96, 7.023, 10.46], [4.372, 2.923, 6.244], [5.309, 5.519, 8.449], [8.842, 4.874, 9.776], [5.956, 4.899, 13.324], [2.752, 10.18, 17.238], [2.768, 3.807, 18.76], [2.64, 3.524, 20.9], [4.39, 4.939, 21.386], [2.828, 1.878, 14.111], [9.932, 3.111, 18.855], [4.389, 10.186, 21.399], [6.144, 6.051, 21.106], [7.944, 5.68, 17.573], [9.638, 3.521, 20.904], [0.889, 4.936, 21.386], [2.789, 8.725, 18.745], [9.651, 1.545, 17.392], [2.639, 0.799, 21.103], [5.918, 8.61, 18.781], [4.388, 8.812, 22.871], [7.995, 2.501, 16.587], [7.886, 3.563, 22.859], [0.58, 9.124, 14.75], [5.688, 9.611, 17.072], [9.64, 2.27, 22.488], [2.639, 8.772, 20.916], [4.386, 3.567, 22.857], [0.891, 10.184, 21.399], [7.96, 9.255, 15.2], [3.106, 0.807, 12.278], [7.991, 2.666, 18.928], [8.69, 8.753, 17.232], [3.538, 6.532, 15.577], [7.892, 4.936, 21.389], [0.889, 6.37, 22.917], [4.496, 4.684, 19.295], [4.39, 1.128, 22.916], [6.137, 3.526, 20.902], [6.137, 8.774, 20.916], [1.022, 9.936, 19.198], [4.167, 2.351, 18.404], [0.89, 1.126, 22.918], [0.892, 3.565, 22.857], [7.766, 3.886, 14.495], [2.64, 7.517, 22.495], [4.164, 1.459, 15.419], [7.895, 6.37, 22.92], [9.639, 0.793, 21.108], [6.142, 0.799, 21.106], [0.846, 4.713, 19.266], [7.559, 5.16, 19.326], [10.475, 9.49, 16.629], [7.88, 9.439, 18.868], [9.641, 6.049, 21.102], [9.638, 8.77, 20.914], [4.39, 6.372, 22.915], [6.051, 3.333, 18.774], [7.888, 10.184, 21.401], [6.14, 2.274, 22.486], [9.503, 7.04, 17.755], [0.94, 0.532, 17.58], [6.988, 7.446, 17.133], [7.973, 6.097, 13.691], [2.64, 2.275, 22.485], [2.508, 5.098, 17.208], [2.638, 6.051, 21.101], [4.324, 7.468, 18.734], [4.42, 10.019, 19.254], [4.582, 0.746, 17.178], [7.89, 1.125, 22.921], [9.641, 7.517, 22.495], [0.89, 8.812, 22.871], [6.142, 7.52, 22.497], [1.342, 2.273, 18.535], [7.885, 8.811, 22.873], [6.379, 1.683, 17.364], [2.382, 2.538, 11.301], [9.597, 9.963, 13.595], [9.861, 2.799, 14.701], [8.468, 2.671, 14.115], [2.165, 8.256, 14.145], [9.495, 4.326, 17.275], [7.222, 4.95, 13.818], [6.706, 4.195, 17.003], [10.296, 1.258, 13.397], [0.008, 5.125, 13.689], [6.196, 8.548, 15.554], [1.307, 0.578, 14.683], [2.783, 6.349, 16.69], [9.969, 7.401, 14.86], [0.583, 5.898, 17.695], [4.725, 8.7, 14.517], [7.902, 1.578, 14.845], [8.263, 9.716, 13.927]]}, "structure_after_r2SCAN": {"cell_angstrom": [10.5, 10.5, 28.0], "elements": "O Si O O O O Si O O O Si O O O Si O O Si O Si O Si O O O Si O Si Si O Si Si O O O O Si O O O O O Si O O O O O Si Si Si Si O O O O O O O O Si O O Si Si Si O O Si O Si O O Hf O Hf Hf Hf Hf O Hf O Hf Hf O O Hf O Hf O Hf O Hf O O Hf O O O Hf O Hf O O O O O O O O O O Hf O O O O O O O O O O O Hf Hf Hf O Hf O O Hf O O O O Hf O Hf O Hf O O O Mg O O B O O B O Mg O Mg O B O Mg O O B", "tags": "010100001001101001000101011101000010001111011110110101011011111010010011112211221221121212112222111112212221122121222111122212211112121112222121111111111111111111", "positions_angstrom": [[2.121, 7.28, 5.079], [7.174, 7.803, 9.48], [10.264, 1.556, 7.814], [1.804, 3.491, 15.193], [2.691, 8.242, 7.568], [8.355, 8.876, 6.633], [4.831, 10.38, 5.963], [0.05, 10.174, 5.853], [7.497, 10.094, 12.73], [6.27, 8.581, 8.201], [0.687, 0.964, 6.59], [3.096, 9.102, 11.216], [1.254, 2.639, 9.856], [10.127, 7.461, 5.45], [0.486, 6.769, 11.133], [0.096, 8.623, 7.866], [5.405, 4.219, 6.229], [5.041, 6.001, 9.95], [1.073, 3.748, 7.419], [0.381, 2.865, 8.573], [3.674, 9.359, 5.384], [7.598, 2.658, 11.494], [3.021, 3.514, 5.556], [8.243, 6.467, 9.275], [0.8, 4.905, 5.095], [3.745, 8.384, 14.06], [3.776, 3.749, 12.778], [0.672, 3.883, 14.085], [0.868, 6.426, 5.663], [1.211, 3.117, 12.733], [1.425, 3.586, 5.843], [3.498, 0.993, 8.185], [4.831, 1.484, 5.488], [4.603, 10.494, 7.555], [7.765, 9.09, 10.287], [6.742, 6.724, 6.472], [9.913, 8.779, 6.404], [4.023, 2.496, 7.787], [3.417, 0.773, 9.75], [10.187, 5.425, 10.752], [9.536, 3.888, 8.812], [6.157, 2.807, 12.21], [6.857, 8.356, 6.715], [3.644, 6.761, 10.157], [1.873, 6.62, 11.937], [7.904, 4.072, 10.738], [5.04, 4.673, 10.838], [1.055, 6.288, 7.281], [3.19, 7.5, 11.541], [5.274, 4.162, 12.356], [1.317, 7.613, 8.171], [9.772, 6.763, 13.74], [0.813, 2.128, 5.44], [10.016, 7.455, 12.272], [2.126, 0.716, 7.333], [5.473, 10.282, 11.063], [8.661, 2.403, 12.716], [6.137, 9.443, 5.719], [7.619, 1.265, 10.646], [1.035, 7.446, 9.76], [3.873, 10.533, 11.134], [1.908, 8.707, 16.746], [4.131, 7.33, 12.855], [5.452, 5.758, 6.842], [7.084, 10.292, 11.172], [3.242, 7.932, 6.051], [4.287, 6.706, 6.235], [6.112, 7.093, 10.458], [4.372, 2.923, 6.244], [5.309, 5.519, 8.449], [8.929, 4.99, 9.814], [6.161, 5.253, 13.194], [2.624, 11.492, 16.845], [2.593, 5.16, 18.435], [2.489, 4.959, 20.548], [4.239, 6.373, 21.034], [3.011, 2.164, 13.954], [9.821, 4.458, 18.555], [4.239, 11.62, 21.048], [5.993, 7.485, 20.754], [7.772, 6.922, 17.161], [9.488, 4.955, 20.552], [0.739, 6.37, 21.034], [2.598, 10.137, 18.419], [9.503, 2.785, 17.279], [2.489, 2.233, 20.752], [5.759, 9.828, 18.483], [4.238, 10.246, 22.52], [7.81, 3.56, 16.452], [7.735, 4.997, 22.507], [0.767, 9.601, 14.871], [5.532, 10.83, 16.781], [9.49, 3.704, 22.136], [2.488, 10.207, 20.564], [4.235, 5.001, 22.505], [0.74, 11.618, 21.048], [8.006, 9.752, 15.002], [3.317, 1.181, 12.146], [7.86, 4.035, 18.629], [8.586, 10.012, 17.072], [3.777, 7.711, 15.549], [7.741, 6.371, 21.038], [0.738, 7.805, 22.565], [4.332, 6.06, 18.944], [4.24, 2.562, 22.565], [5.986, 4.96, 20.55], [5.986, 10.208, 20.565], [0.933, 11.396, 18.825], [3.982, 3.746, 18.005], [0.74, 2.56, 22.566], [0.742, 4.999, 22.505], [7.96, 4.19, 14.366], [2.489, 8.952, 22.144], [4.569, 2.276, 15.067], [7.744, 7.804, 22.568], [9.489, 2.228, 20.757], [5.991, 2.233, 20.754], [0.689, 6.09, 18.899], [7.403, 6.506, 18.946], [10.349, 10.702, 16.402], [7.656, 10.784, 18.622], [9.49, 7.483, 20.75], [9.487, 10.204, 20.563], [4.239, 7.806, 22.564], [5.88, 4.693, 18.459], [7.738, 11.618, 21.05], [5.989, 3.708, 22.135], [9.346, 8.284, 17.54], [0.804, 1.931, 17.102], [6.79, 8.689, 17.032], [8.149, 6.458, 13.842], [2.49, 3.709, 22.134], [2.286, 6.397, 16.819], [2.488, 7.485, 20.749], [4.052, 8.81, 18.462], [4.232, 11.369, 18.917], [4.463, 2.0, 17.005], [7.739, 2.559, 22.57], [9.491, 8.951, 22.144], [0.739, 10.246, 22.52], [5.991, 8.954, 22.145], [1.209, 3.62, 18.187], [7.734, 10.245, 22.521], [6.218, 2.889, 17.352], [2.522, 2.933, 11.204], [9.766, 10.211, 13.491], [9.964, 2.889, 14.552], [8.533, 2.794, 14.138], [2.199, 8.775, 13.841], [9.364, 5.548, 16.904], [7.398, 5.302, 13.773], [6.58, 5.375, 16.631], [10.488, 1.494, 13.037], [0.137, 5.381, 13.877], [6.076, 9.836, 15.254], [1.499, 0.865, 14.234], [2.747, 7.617, 16.399], [10.236, 7.719, 14.954], [0.34, 7.086, 17.064], [4.731, 9.584, 14.034], [7.86, 2.014, 15.083], [8.431, 10.029, 13.732]]}, "run_times": ["melt and quench of 2 cells with the learned potential PET-MAD, 64 runs (162 atoms): 2,674 to 4,575 s each on 4 vCPUs (AMD EPYC, Intel Xeon).", "r²SCAN relaxation, 128 runs (162 atoms): 99 to 1,332 s each on 16 vCPUs (AMD EPYC, Intel Xeon).", "HSE06 single point, 4 runs (162 atoms): 365 to 832 s each on 16 vCPUs (AMD EPYC, Intel Xeon)."]}